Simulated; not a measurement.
{"formula": "Cu8Ge2Si", "space_group": "Immm", "property": "Bader charges", "method": {"name": "r²SCAN, with Bader's analysis of the density", "program": "our DFT code", "known_error": "In our tests on over 100 crystals, our DFT code's and VASP's mean charges of an element differed by 0.01 e in the median, and by about 0.3 e at most, in perchlorates, where our DFT code's match a calculation with all the electrons."}, "notes": ["Sites are numbered by element in the order of the structure's list, and are given only where an element's atoms differ by 0.05 e or more.", "A Bader charge is not an oxidation state: in a salt it's usually smaller, and in an alloy it also counts how the atoms share the space.", "Our own script averages the atoms' charges, and gives any maximum of the density on a bond between two like atoms of a non-metal or metalloid to those atoms.", "Electrons between the atoms, as in an electride, count as an atom's unless the density has a maximum there."], "structure": {"cell": {"a": 3.955, "b": 6.05, "c": 11.648}, "sites": [["Cu", "4g", 0, 0.2631, 0], ["Cu", "4i", 0, 0, 0.1694], ["Cu", "8l", 0, 0.2301, 0.3537], ["Ge", "4j", 0.5, 0, 0.3218], ["Si", "2b", 0, 0.5, 0.5]], "relaxed_in": "r²SCAN", "starting_structure": "a calculated one from the Alexandria database"}, "values": {"mean_charges_e": {"Cu": 0.03, "Ge": -0.16, "Si": 0.07}, "charges_of_unlike_sites_e": {"Cu1": 0.03, "Cu2": 0.11, "Cu3": -0.01}, "mean_basin_volumes_Å3": {"Cu": 11.9, "Ge": 15.2, "Si": 13.3}}, "ground_state": {"method": "r²SCAN", "program": "our DFT code", "energy_above_hull_meV_per_atom": 63, "magnetic_order": "none"}, "run_times": {"this_property": ["Our DFT code, r²SCAN single point with Bader charges (11 atoms, 648 k-points): 37 s on 4 vCPUs (Intel Xeon)."]}}